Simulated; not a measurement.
{"property": "capture of carriers at a defect's level", "host": "zircon, ZrSiO₄", "formula": "ZrSiO4", "space_group": "I4_1/amd", "defect": "a vacancy of Zr", "symbol": "v_Zr", "level": "(-2/-3)", "series": ["Capture at the levels of v_Zr in zircon, ZrSiO₄", "Capture at the (-2/-3) level of v_Zr in zircon, ZrSiO₄, alone and with a neighbouring defect", "Capture at the (-2/-3) level of defects on a site of Zr in zircon, ZrSiO₄", "Capture at the (-2/-3) level of a vacancy on a cation's site, in several hosts"], "method": "Every value is calculated by DFT, and not measured, in our plane-wave PAW DFT code. Each is under its method's name: the screened hybrid HSE06; DD-r²SCAN, which is r²SCAN with a share of 1/ε∞ = 0.257 of unscreened exact exchange; the middle-range hybrid HISS; or plain r²SCAN, whose gap is too narrow. The cell has 180 sites, on r²SCAN's lattice, with one mean-value k-point and smooth cutoffs centred on 510 eV (HSE06 and HISS) and 540 eV (DD-r²SCAN and r²SCAN). Each charge's start came from a search of many sites, shapes and spins in r²SCAN and HSE06, on an earlier build, or from further HSE06 relaxations that bettered it. HSE06 relaxed those starts. To find two states that a downhill path joins, one charge's structure is then given the other charge and relaxed. Each method relaxed both states at those spins, and followed each along the line through the minima, with closed shells kept unpolarised. Lower electronic states were searched for at both minima's structures, and not at the other points. The points take a looser SCF tolerance than the default, which moved a test's energy by under 0.2 meV. Where the carrier leaves its orbital on the defect, the difference of the two curves is extended as a straight line. Levels have Kumagai and Oba's correction (Phys. Rev. B 89, 195205), and count from that method's own band edges. The ions beyond the cell are added, as a second vibration that a point charge displaces, to the relaxation energies, Huang–Rhys factors, light, barriers and cross-sections. Cross-sections follow Alkauskas, Yan and Van de Walle (Phys. Rev. B 90, 075202), on each method's anharmonic curves. All take HSE06's electron–phonon coupling with the bands within 26 meV of the edge, uncorrected for the cell's charge, and a point charge's Sommerfeld factor at HSE06's harmonic mean mass. That analysis is by our own code. There is no spin–orbit coupling, dispersion term, vibrational entropy or narrowing of the gap by vibrations.", "lab_check": {"result": "This kind missed most of the marks that were set before it was compared with measurements. Only its levels passed. The figures are HSE06's, mostly for Si, Ge and GaN, and no gate oxide or silicon nitride was checked.", "levels": "Passed in HSE06 and DD-r²SCAN, and missed in the other two. 55 of 57 were found, and missed by 0.13 eV on average (10% of the gap), and by up to 0.67. DD-r²SCAN's missed by 0.13, HISS's by 0.18 and r²SCAN's by 0.28. Differences within a host missed by 0.14 eV, which is 90% of their mean size, though those over 0.2 eV had the right sign in 93% of pairs. The only three in oxides (Ga₂O₃ and ZnO) were all about 0.4 eV too shallow (34 to 71% of their depth). HSE06's gaps of GaN and AlN are 8% too narrow, and the other hybrids' 5 to 16% too wide. Oxides' gaps may be further off.", "relaxation_energies": "Missed. 20 were too large by 0.17 eV on average (53% of the measured mean), as an offset and not a factor, and the other hybrids' were larger still. In GaN about 0.07 eV of that comes from how the measured ones are defined. Changes within a host were good to 28%, and those over 0.1 eV had the right sign in 96% of pairs. Ten phonon energies were 37% too low, largely as they leave out the ions beyond the cell.", "light": "Missed. All 16 energies were too low, by 0.45 eV on average (17%; DD-r²SCAN's missed by 12% and HISS's by 11%) and by up to 1.3 in ZnO, though changes over 0.2 eV within a host all had the right sign. Ten widths in GaN were within 11% on average, but their order was unreliable.", "cross_sections": "Missed badly. 30 of 44 got a value. The 16 that release under three times their relaxation energy were off by a median factor of 10, and by up to 10⁵. The other 14 were off by a median factor of about 6,000, and by up to 10¹⁰ or more, nearly all too low, as were all 7 at attractive centres.", "barriers": "Missed. The cross-sections' own had a value for only 11, which missed by 0.02 eV on average, or as much as their size. Of the 16 classical barriers on the curves, 8 were under 0.1 eV, and the rest were 0.12 to 2.3 eV. So a high barrier or a small cross-section here doesn't show that the real capture is slow."}, "known_error": "A random sample, of 69 levels of 25 defects, was repeated in HSE06 in a cell about twice as large, at one k-point. In gaps over 2 eV the levels moved by 0.3% of the gap on average, the relaxation energies by 1.5% of their mean and the barriers by 5% of theirs. In narrower gaps those were 1.3%, 7% and 27%, the last mostly in a few cases. Cross-sections typically moved under twofold, but at worst by over 10⁵ (in Ge). By the later, fuller set of those repeats, about one in nine distances between the minima, and one in seven Huang–Rhys factors, moved by 10% or more. Searching 26 crossings in all coordinates changed their barriers by about 20% of their mean, and lowered 5 by over 0.1 eV. In a small cell, VASP's HSE06 repeated 172 sums of the two relaxation energies to 0.3% of their mean in the wider gaps, and to 0.5% in the narrower. In one more it ended in another electronic state, and was 55% higher. A barrier that rests on an extended curve is rough. Searching 61 defects again, with three times the random moves, found a lower state at 7 of their 183 stable charges (4%).", "definitions": "Q is the mass-weighted distance along the straight line from the higher charge's minimum (x = 0) to the lower's (x = 1). A charge's relaxation energy is its energy at the other's structure above its own minimum. Its phonon energy is from the cell's curvature along Q about that minimum, and its Huang–Rhys factor counts the phonons in its relaxation. A barrier on the curves is the least classical energy at which the two states meet, with the carrier at its band's edge. Tunnelling or a crossing off the line can make a real activation energy far lower, and a repulsive centre's field adds to it. Marcus's is (released − λ)²/4λ, for the mean relaxation energy λ, where the two are within twofold. A capture is inverted if it releases more than the final charge's relaxation energy. Light's energies are vertical ones, between the level and that band's edge. They're given where they lie in the gap and both charges keep the carrier on the defect, and don't show that it glows. A width is at half height, for a Gaussian. It takes one vibration along the line for all those in the cell, and so is narrower than they would give wherever soft and stiff ones both take part. A cross-section is for direct capture by many phonons alone, into one final structure, and is the coefficient over √(3kT/m), with the density-of-states mass. It leaves out capture through excited or hydrogen-like states, other vibrations, Auger capture and light, so a real one can be far larger. The carrier is taken to be in its band, though many oxides trap holes by themselves. A host's atom between the sites, with an empty site beside it, has sometimes just swung aside by about 1 Å, with its bonds whole. A small v is a vacancy.", "notes_with_values_in_HSE06_unless_they_name_another_method": ["Some of these results are doubtful; see the notes after them."], "band_gap_eV": {"HSE06": 6.46, "DD-r²SCAN": 7.68, "HISS": 7.42, "r²SCAN": 5.24}, "level_above_valence_band_eV": {"HSE06": 2.29, "DD-r²SCAN": 2.63, "HISS": 2.8, "r²SCAN": 1.14}, "distance_between_the_minima_u½Å": {"HSE06": 6.01, "DD-r²SCAN": 6.03, "HISS": 6.1, "r²SCAN": 6.39}, "longest_move_of_an_atom_Å": {"HSE06": 0.85, "DD-r²SCAN": 0.86, "HISS": 0.87, "r²SCAN": 0.94}, "part_of_each_relaxation_energy_from_ions_beyond_the_cell_eV": 0.29, "states": [{"charge": -2, "net_spin_μB": 0, "structure_in_HSE06": "An 8-fold site of Zr is empty. Of the host's other atoms, these have drawn together: O–O from 2.85 to 1.45 Å.", "relaxation_energy_eV": {"HSE06": 2.65, "DD-r²SCAN": 3.03, "HISS": 3.61, "r²SCAN": 0.99}, "phonon_energy_meV": {"HSE06": 99, "DD-r²SCAN": 101, "HISS": 108, "r²SCAN": 89}, "Huang_Rhys_factor": {"HSE06": 27.0, "DD-r²SCAN": 30.0, "HISS": 34.0, "r²SCAN": 11.0}}, {"charge": -3, "net_spin_μB": 1, "structure_in_HSE06": "An 8-fold site of Zr is empty.", "relaxation_energy_eV": {"HSE06": 4.54, "DD-r²SCAN": 5.0, "HISS": 5.1, "r²SCAN": 4.28}, "phonon_energy_meV": {"HSE06": 33, "DD-r²SCAN": 35, "HISS": 35, "r²SCAN": 41}, "Huang_Rhys_factor": {"HSE06": 130.0, "DD-r²SCAN": 140.0, "HISS": 140.0, "r²SCAN": 100.0}}], "electron_capture": {"reaction": "v_Zr(-2) + e⁻ → v_Zr(-3)", "centre": "repulsive", "energy_released_eV": {"HSE06": 4.17, "DD-r²SCAN": 5.05, "HISS": 4.62, "r²SCAN": 4.09}, "barrier_rests_on_an_extended_curve_in": "HSE06, DD-r²SCAN and HISS", "barrier_on_the_curves_eV": {"HSE06": 0.02, "DD-r²SCAN": "0.0 to 0.2, by where the extension begins", "HISS": 0.04, "r²SCAN": 0.0}, "Marcus's_barrier_eV": {"HSE06": 0.02, "DD-r²SCAN": 0.07, "HISS": 0.0}, "absorbed_light_that_frees_the_carrier_eV": {"r²SCAN": 5.08}, "no_cross_section": "No usable electron–phonon coupling was obtained."}, "hole_capture": {"reaction": "v_Zr(-3) + h⁺ → v_Zr(-2)", "centre": "attractive", "energy_released_eV": {"HSE06": 2.29, "DD-r²SCAN": 2.63, "HISS": 2.8, "r²SCAN": 1.14}, "barrier_rests_on_an_extended_curve_in": "r²SCAN", "barrier_on_the_curves_eV": {"r²SCAN": 0.02}, "Marcus's_barrier_eV": {"HSE06": 0.12, "DD-r²SCAN": 0.12, "HISS": 0.14}, "emitted_light_eV": {"r²SCAN": 0.16}, "absorbed_light_that_frees_the_carrier_eV": {"DD-r²SCAN": 7.63}, "doubts_on_the_cross_section": "The coupling was taken at a minimum beyond the stretch over which the curves follow one orbital, so it may be another orbital's. A value over 1.1e-14 cm² passes what s-wave scattering allows at 300 K, so it only shows that the capture is very fast.", "direct_multiphonon_cross_section_at_300_K_cm²": {"HSE06": 4.6e-13, "DD-r²SCAN": 1.6e-13, "HISS": 4.5e-18, "r²SCAN": 2.2e-12}, "its_range_among_the_hybrids_in_decades": 5.0, "in_HSE06": {"coupling_eV_per_u½Å": 0.013, "coupling_taken_at": "v_Zr(-2)", "Sommerfeld_factor_at_300_K": 59.0, "coefficient_at_300_K_cm³_per_s": 2.7e-06, "cross_section_cm²": {"150 K": 9.8e-13, "450 K": 3.2e-13}, "its_activation_energy_near_300_K_eV": -0.03}}, "agreement_between_methods": {"the_level_lies": {"in the gap's lower half": "HSE06, DD-r²SCAN, HISS and r²SCAN"}, "the_lower_barrier_on_the_curves_is": {"the electron's": "HSE06 and HISS", "neither, within 0.05 eV or both too high": "r²SCAN"}, "the_electron's_capture_is": {"not inverted": "HSE06, HISS and r²SCAN", "inverted": "DD-r²SCAN"}, "the_hole's_capture_is": {"not inverted": "HSE06, DD-r²SCAN and HISS", "inverted": "r²SCAN"}, "range_of_λ_among_the_hybrids_as_percent_of_its_mean": 19}, "atoms_in_HSE06": {"orbital_that_takes_the_carrier": "By Löwdin's projections at x = 0.5 and one k-point, which can make like atoms differ, it has 43% on O1 (mostly p) and 29% on O4 (mostly p), and 2% on the half of the atoms that is furthest from the defect.", "bonds_and_near_distances_that_change_most_Å_from_-2_to_-3": ["O4–O1 1.445 → 2.955", "Zr2–O1 3.193 → 2.369", "O4–O6 4.183 → 4.692", "O2–O1 3.808 → 4.287", "O9–Zr3 2.591 → 2.129", "O4–Zr1 2.410 → 1.974", "O6–O1 3.120 → 2.719", "O9–Zr2 2.152 → 2.385", "Zr1–O10 2.275 → 2.445"], "shortest_distances_between_a_vacancy's_neighbours_Å": ["O–O 1.45 → 2.95 (2.85 in the perfect crystal)", "O–O 2.60 → 2.68 (2.44 in the perfect crystal)", "O–O 2.63 → 2.68 (2.50 in the perfect crystal)", "O–O 2.67 → 2.69 (2.44 in the perfect crystal)", "O–O 2.69 → 2.68 (2.50 in the perfect crystal)", "O–O 2.69 → 2.69 (2.50 in the perfect crystal)"], "columns": "atom | place at x = 0, in Å from the defect's middle | move to x = 1, in Å | moments at x = 0 and 1, in μB | Bader charges likewise", "nearest_atoms": ["O1 | -0.40 -1.54 1.04 | 0.39 -0.53 -0.54 | 0.00 0.82 | -0.81 -0.87", "O2 | -0.03 2.20 0.40 | 0.03 0.02 -0.02 | 0.00 0.00 | -1.50 -1.49", "O3 | -2.24 0.02 -0.32 | 0.03 -0.03 -0.05 | 0.00 0.00 | -1.47 -1.50", "O4 | -1.04 -0.60 1.93 | -0.30 0.58 0.23 | 0.00 0.01 | -0.87 -1.50", "O5 | 2.25 -0.01 -0.37 | -0.03 -0.02 0.00 | 0.00 0.00 | -1.50 -1.50", "O6 | 0.00 -1.34 -2.05 | 0.01 -0.02 -0.08 | 0.00 0.00 | -1.49 -1.49", "O7 | 0.00 1.33 -2.14 | 0.00 0.00 -0.01 | 0.00 0.00 | -1.50 -1.50", "O8 | 1.47 0.04 2.20 | -0.13 -0.06 -0.04 | 0.00 0.01 | -1.52 -1.50", "Zr1 | -3.31 -0.02 1.40 | 0.14 0.03 0.04 | 0.00 0.00 | 2.78 2.79", "Zr2 | 0.00 -3.26 -1.62 | 0.01 0.01 0.06 | 0.00 0.00 | 2.79 2.79", "O9 | -0.01 -4.05 0.38 | 0.01 -0.49 0.07 | 0.00 0.01 | -1.56 -1.54", "O10 | -4.62 0.00 -0.46 | -0.02 0.01 -0.06 | 0.00 0.00 | -1.52 -1.53", "Zr3 | 0.00 -6.62 0.00 | 0.00 -0.01 -0.01 | 0.00 0.00 | 2.80 2.80"]}, "curves_in_HSE06": {"columns": "x | Q in u½Å | the cell's energy in eV above its own minimum, of v_Zr(-2) | of v_Zr(-3). Brackets mark a point that the curve leaves out, as one charge's electrons are changing their state there or before it, and a dash one that wasn't obtained.", "points": ["-0.21 | -1.25 | 2.665 | –", "-0.17 | -1.00 | 1.449 | –", "-0.12 | -0.71 | 0.621 | –", "-0.09 | -0.53 | 0.316 | (4.835)", "0.00 | 0.00 | 0.000 | (4.248)", "0.12 | 0.75 | 0.342 | 2.666", "0.25 | 1.50 | 0.976 | 1.571", "0.38 | 2.25 | 1.575 | 0.977", "0.50 | 3.00 | 2.001 | 0.644", "0.62 | 3.76 | 2.213 | 0.433", "0.75 | 4.51 | 2.286 | 0.256", "0.88 | 5.26 | 2.312 | 0.074", "1.00 | 6.01 | 2.354 | 0.000", "1.18 | 7.06 | 2.545 | 0.164", "1.33 | 8.00 | (2.956) | 0.626", "1.48 | 8.90 | (3.652) | 1.433", "1.63 | 9.78 | – | 2.642"]}, "host_crystal": {"primitive_cell_Å": ["3.3114 3.3114 2.9940", "-3.3114 -3.3114 2.9940", "3.3114 -3.3114 -2.9940"], "supercell_matrix": [[-3, -2, -2], [2, 0, -1], [0, -1, 2]], "nearest_image_Å": 13.8, "means_over_directions_in_r²SCAN": {"optical_permittivity": 3.89, "static_permittivity": 12.4, "mean_longitudinal_optical_phonon_meV": 97}, "masses_of_one_band_and_valley_in_HSE06": {"electron": {"density_of_states": 4.3, "harmonic_mean": 3.1}, "hole": {"density_of_states": 3.8, "harmonic_mean": 2.2}}}, "notes_on_the_results": {"notes_with_values_in_HSE06_unless_they_name_another_method": ["At the other charge's structure v_Zr(-2) has a lower electronic state than the one whose values are given: by 0.97 eV in HSE06 (net spin 2 μB), 1.44 eV in DD-r²SCAN (net spin 2 μB), 1.58 eV in HISS (net spin 2 μB) and 0.30 eV in r²SCAN (net spin 2 μB).", "v_Zr(-3) is never the lowest charge (a negative U), by at least 0.23 eV: -2 and -4 are equal at 2.06 eV from the valence band's edge.", "In HSE06, DD-r²SCAN, HISS and r²SCAN the carrier changes its orbital on the defect between the minima. The curves keep to one orbital, so barriers beyond that change are less sure.", "In HSE06, DD-r²SCAN and HISS an atom moves by over 0.6 Å, so one straight vibration describes the change only roughly.", "In r²SCAN a curve has a hump between the minima, so the straight line is a poor path, and its barriers, phonon energies and cross-sections may be far off."]}, "run_times": ["HSE06 relaxation and search for lower electronic states in our DFT code, 3 runs (179 atoms): 25 to 62 s each on one H100.", "HSE06 in our DFT code: both charges' relaxations, the points of both curves, and the searches for lower electronic states (179 atoms): 366 s on one H100.", "HSE06 relaxation of the perfect supercell, and band edges in the primitive cell, in our DFT code (180 atoms): 14 s on one H100.", "HSE06 electron–phonon couplings with the band edges in our DFT code (179 atoms): 115 s on one H100.", "DD-r²SCAN in our DFT code: both charges' relaxations, the points of both curves, and the searches for lower electronic states (179 atoms): 404 s on one H100.", "DD-r²SCAN relaxation of the perfect supercell, and band edges in the primitive cell, in our DFT code (180 atoms): 16 s on one H100.", "HISS in our DFT code: both charges' relaxations, the points of both curves, and the searches for lower electronic states (179 atoms): 398 s on one H100.", "HISS relaxation of the perfect supercell, and band edges in the primitive cell, in our DFT code (180 atoms): 27 s on one H100.", "r²SCAN in our DFT code: both charges' relaxations, the points of both curves, and the searches for lower electronic states (179 atoms): 1,407 s on 32 vCPUs (AMD EPYC 9755).", "r²SCAN relaxation of the perfect supercell, and band edges in the primitive cell, in our DFT code (180 atoms): 18 s on 32 vCPUs (AMD EPYC)."]}